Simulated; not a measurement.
{"formula": "Ba2Mg4Ge3Si", "space_group": "P-4m2", "property": "electric field gradients and quadrupole couplings", "method": {"name": "r²SCAN", "program": "dft", "known_error": "In our tests on 74 crystals, 83 quadrupole couplings of various elements lay typically 10% from the measured ones, and within 25% four times in five, though small ones can be far off."}, "notes": ["The gradients are for atoms at rest. Vzz is the tensor's principal value of largest size. A coupling is the size of eQVzz/h, for the isotope's tabulated quadrupole moment Q (Stone, IAEA, INDC(NDS)-0833, 2021). A site's number counts its element's sites in the structure's order."], "caution": "Some of these results are doubtful; see the notes after them.", "structure": {"cell": {"a": 4.647, "c": 11.387}, "sites": [["Ba", "2g", 0, 0.5, 0.2546], ["Mg", "1a", 0, 0, 0], ["Mg", "1b", 0.5, 0.5, 0], ["Mg", "2g", 0, 0.5, 0.6291], ["Ge", "1c", 0.5, 0.5, 0.5], ["Ge", "2g", 0, 0.5, 0.8652], ["Si", "1d", 0, 0, 0.5]], "relaxed_in": "r²SCAN", "starting_structure": "a calculated one from the Alexandria database"}, "values": {"sites": {"Ba": {"Vzz_1e21_V_per_m2": 3.06, "asymmetry": 0.1, "isotope": "137Ba", "quadrupole_coupling_size_MHz": 17.4, "highest_NQR_line_MHz": 8.74}, "Mg1": {"Vzz_1e21_V_per_m2": 0.0}, "Mg2": {"Vzz_1e21_V_per_m2": 0.0}, "Mg3": {"Vzz_1e21_V_per_m2": -0.88, "asymmetry": 0.28, "Vzz_axis": "along c (towards a neighbouring Ge)", "isotope": "25Mg", "quadrupole_coupling_size_MHz": 4.25, "highest_NQR_line_MHz": 1.26}, "Ge1": {"Vzz_1e21_V_per_m2": -19.6, "asymmetry": 0.0, "isotope": "73Ge", "quadrupole_coupling_size_MHz": 93.0, "highest_NQR_line_MHz": 15.5}, "Ge2": {"Vzz_1e21_V_per_m2": -0.46, "asymmetry": 0.11, "isotope": "73Ge", "quadrupole_coupling_size_MHz": 2.16, "highest_NQR_line_MHz": 0.359}, "Si": {"Vzz_1e21_V_per_m2": -7.02, "asymmetry": 0.0}}}, "ground_state": {"method": "r²SCAN", "program": "dft", "energy_above_hull_meV_per_atom": 47, "magnetic_order": "none"}, "notes_on_the_results": {"notes": ["At Mg1 and Mg2, Vzz is under 0.005 in size, and is counted as zero.", "At Ba, Ge1, Ge2 and Si, a coarser mesh of k-points may change the gradient by up to a quarter, or by 0.04 × 10²¹ V/m² where it is small."]}, "run_times": {"this_property": ["r²SCAN single point with electric field gradients, 2 runs (10 atoms): 15 s (768 k-points) and 21 s (1,620 k-points) on 16 vCPUs (AMD EPYC)."]}}